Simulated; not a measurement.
{"formula": "Ni2PdTe4", "space_group": "Fd-3m", "property": "electric field gradients and quadrupole couplings", "method": {"name": "r²SCAN", "program": "our DFT code", "known_error": "In our tests on 74 crystals, none a known magnet or with a U, 83 quadrupole couplings lay typically 10% from the measured ones, but small ones can be far off, and in four salts with nearly degenerate d orbitals Fe's Mössbauer splittings were mostly 1.6 to 3 times too large."}, "notes": ["The gradients are for atoms at rest. Vzz is the tensor's principal value of largest size. A coupling is the size of eQVzz/h, for the isotope's tabulated quadrupole moment Q (Stone, IAEA, INDC(NDS)-0833, 2021).", "Spin–orbit coupling is left out, which can move the gradients at and beside Te. In our tests it moved some heavy elements' by next to nothing, and Bi's in Bi₂Se₃ by over half.", "The gradient at Ni is less sure than the known error says. In our repeats of gradients over 0.3 × 10²¹ V/m² that passed our other checks, our DFT code's and VASP's sizes differed by over a quarter at 17 of 48 sites of Ni and 12 of 44 of Ir, against 4% of all others.", "The gradients are those of the magnetic state, whose order, uneven filling of the orbitals or slight distortion can give a site a gradient or an asymmetry that the structure's symmetry forbids. Where it makes a site's atoms differ, the largest is given. An NQR line leaves out the hyperfine field of that order, which would split it."], "caution": "Some of these results are doubtful; see the notes after them.", "structure": {"origin_choice": 2, "cell": {"a": 10.877}, "sites": [["Ni", "16c", 0, 0, 0], ["Pd", "8b", 0.375, 0.375, 0.375], ["Te", "32e", 0.237, 0.237, 0.237]], "relaxed_in": "r²SCAN", "starting_structure": "a calculated one from the Alexandria database"}, "values": {"sites": {"Ni": {"Vzz_1e21_V_per_m2": -1.48, "asymmetry": 0.0, "Vzz_axis": "along ⟨111⟩", "isotope": "61Ni", "quadrupole_coupling_size_MHz": 5.8, "highest_NQR_line_MHz": 2.9}, "Pd": {"Vzz_1e21_V_per_m2": 0.0}, "Te": {"Vzz_1e21_V_per_m2": 3.83, "asymmetry": 0.0}}}, "ground_state": {"method": "r²SCAN", "program": "our DFT code", "energy_above_hull_meV_per_atom": 0, "magnetic_order": "ferromagnetic"}, "notes_on_the_results": {"notes": ["Among the atoms of Ni, Vzz lies along 4 different directions.", "By Löwdin's projections, Ni's d orbitals hold 8.83 electrons, and dxy + dx²−y² − (dxz + dyz)/2 − dz² is −0.01, with z along the axis of Vzz. These counts move charge from anions to cations, so they compare only between sites with like neighbours, and to about 0.03 electron. A positive imbalance makes Vzz more positive, but uneven p orbitals, which aren't counted, often outweigh it.", "At Te, a coarser mesh of k-points may change the gradient by up to a quarter, or by 0.04 × 10²¹ V/m² where it is small.", "The remaining notes are on the crystal's structure and ground state.", "DFT often gives a metal weak moments that the real one lacks, so this one's may not be real."]}, "run_times": {"this_property": ["Our DFT code, r²SCAN single point with electric field gradients, 2 runs (14 atoms, spin-polarised): 30 s (7×7×7 k-mesh) and 74 s (9×9×9 k-mesh) on 16 vCPUs (AMD EPYC).", "Our DFT code, r²SCAN single point (14 atoms, 7×7×7 k-mesh, spin-polarised): 29 s on 16 vCPUs (AMD EPYC).", "Together these used 35 vCPU-minutes."]}}